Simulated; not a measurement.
{"material": "amorphous SiO₂/largely crystalline HfO₂ with an oxide layer of 75% Sm and 25% Ti", "family": "dipole layers between amorphous silica and largely crystalline hafnia", "design": {"dopant": "Ti", "codopant": "Sm", "share": 75}, "added_cations_1e14_per_cm2": {"Sm": 5.44, "Ti": 1.81}, "method": "Learned potentials made this structure. NEP89 quenched the two films, and PET-MAD relaxed them, and then, with every mass set to 25 u, melted the middle of the stack at 5000 K, held it at 3200 K for 4.5 ps, cooled it to 1400 K in 9 ps and then to 100 K, and relaxed it. r²SCAN in our DFT code at 500 eV (PAW, Γ point, dipole correction) then relaxed it for up to 12 steps, towards 0.12 eV/Å. Atoms tagged 0 stayed where the potentials put them, and those tagged 2 moved as one body. The undoped stacks' and crystalline oxides' values were calculated beforehand in our DFT code, with the same PAW files. A threshold shift is the vacuum step of a blank, which is the same stack with a layer of HfO₂, less this stack's. The learned potential is poor for open 4f shells, so it melted Y in place of Sm, and only the DFT relaxation tells the two apart. There Sm is trivalent, with its 4f electrons held in the core, so their levels are left out of the gap.", "check_against_measurements": "This method missed its check: for six elements, differences between mean shifts were 0.32 V off, where 0.25 was allowed and predicting no change gives 0.44. That supports a large change's direction, and not its size. The other quantities are unchecked. No measured shift was compared for Sm. Measured with Ti alone, in other stacks: about +0.25 V for 1 nm of its oxide (Maeng et al., Applied Physics Letters 96, 082905, 2010).", "limits": "There is no silicon channel, gate metal or fixed charge, and the layer was put at the interface by hand. The potentials have no explicit long-range electrostatics. PET-MAD's energies favour large dipoles more than r²SCAN's do, so it probably exaggerates differences between layers. The slab's free faces can set its gap. The melt's height is fixed by an assumed volume for each oxide, which the added thickness mostly repeats.", "note": "This is one small glass. Its step scatters from glass to glass by 0.6 to 1.2 V, depending on the layer, so only the mean of many is a prediction. A state's shares are as our DFT code divides it among the atoms, and another division would give other shares.", "caution": "Some of these results are doubtful; see the notes after them.", "zero_of_the_shifts": "The blank only adds HfO₂ to HfO₂, which should shift nothing, yet its vacuum step lies 0.26 ± 0.05 V from that of the stack with no layer, for an unknown cause. So the zero of these shifts is unsure by about that much, and those from the blank were mostly more negative than the measured ones.", "threshold_shift_of_all_cells_V": {"mean": -0.375, "standard_error": 0.073, "cells": 128, "mean_from_the_stack_with_no_layer": -0.11}, "r2SCAN": {"vacuum_step_hafnia_less_silica_eV": -1.335, "slab_gap_eV": 2.975, "highest_filled_state_shares": {"O": 0.95, "Si": 0.04, "Hf": 0.0, "Sm": 0.01, "Ti": 0.0}, "lowest_empty_state_shares": {"O": 0.25, "Si": 0.0, "Hf": 0.05, "Sm": 0.01, "Ti": 0.69}, "threshold_shift_V": -0.004, "largest_force_left_eV_per_angstrom": 0.079, "dopants": {"Sm": {"effective_coordination_number": 5.23, "oxygen_bond_angstrom": 2.322, "share_of_its_oxygens_on_Si": 0.55, "share_of_its_oxygens_on_Hf": 0.55}, "Ti": {"effective_coordination_number": 4.17, "oxygen_bond_angstrom": 1.858, "share_of_its_oxygens_on_Si": 0.25, "share_of_its_oxygens_on_Hf": 0.62}}, "Si_O_Si_bridges": 41, "oxygens_on_one_Si": 14, "O_O_bonds": 0}, "structure_from_the_learned_potentials": {"cell_angstrom": [10.5, 10.5, 30.0], "elements": "O Si O O O O Si O O O Si O O O Si O O Si O Si O Si O O O Si O Si Si O Si Si O O O O Si O O O O O Si O O O O O Si Si Si Si O O O O O O O O Si O O Si Si Si O O Si O Si O Hf O O O Hf Hf Hf O O O Hf Hf O O O Hf Hf O O Hf O O O O Hf O O Hf Hf Hf O O O O O O Hf O Hf O O O O O Hf O Hf Hf O Hf O Hf O O O O O O Hf O Hf O O O O O Hf Hf O O O O O Sm O Ti O Ti O O Sm O O Sm O O Sm Sm Sm O O O O", "tags": "101011110110010110111010100010111101110000100001001010100100000101101100222222211122122112121111122112221122211121212121212121212211221212111211111111111111111111111", "positions_angstrom": [[2.384, 4.859, 15.693], [9.276, 6.598, 9.168], [2.8, 8.073, 11.054], [2.996, 5.014, 5.451], [8.97, 1.205, 14.006], [8.347, 7.271, 12.779], [2.763, 4.403, 11.93], [2.084, 5.728, 11.353], [1.563, 6.036, 7.182], [8.945, 6.144, 10.654], [1.913, 7.174, 12.031], [9.256, 2.443, 7.736], [2.486, 1.594, 9.176], [7.164, 9.709, 14.08], [8.118, 1.306, 7.625], [0.34, 7.594, 12.018], [6.854, 7.136, 14.703], [5.619, 5.34, 8.722], [4.525, 9.827, 12.039], [3.329, 9.571, 10.875], [1.953, 3.992, 13.289], [3.418, 9.474, 7.705], [6.848, 5.037, 12.667], [8.483, 7.932, 8.65], [6.468, 1.699, 14.503], [4.455, 5.193, 6.154], [5.246, 6.572, 5.792], [1.819, 4.564, 6.519], [7.47, 0.746, 13.551], [4.248, 5.209, 7.812], [3.455, 0.256, 12.948], [1.586, 2.659, 10.012], [3.418, 5.131, 18.148], [2.848, 3.496, 10.636], [0.328, 7.123, 9.115], [5.487, 5.357, 10.316], [7.234, 8.623, 15.292], [4.344, 4.459, 12.495], [0.644, 3.569, 9.023], [4.739, 2.2, 7.868], [10.146, 8.079, 6.741], [4.772, 8.794, 7.13], [9.599, 6.562, 12.068], [6.522, 4.073, 8.203], [7.016, 1.912, 6.591], [3.622, 9.763, 9.308], [6.17, 6.789, 8.25], [7.235, 0.83, 11.933], [5.922, 2.996, 7.112], [5.887, 7.631, 6.877], [7.342, 1.93, 10.649], [8.675, 8.676, 7.224], [2.443, 7.035, 13.565], [8.685, 10.321, 7.273], [0.745, 2.152, 11.25], [0.257, 4.085, 6.416], [2.465, 3.141, 7.04], [10.118, 5.219, 12.832], [2.119, 8.528, 7.558], [7.323, 1.287, 9.039], [10.026, 3.853, 7.869], [3.101, 0.407, 6.972], [5.366, 3.873, 5.852], [5.75, 4.4, 11.593], [0.922, 7.451, 7.621], [6.535, 2.169, 16.11], [2.051, 7.979, 16.79], [9.201, 5.213, 8.269], [6.892, 6.65, 13.097], [6.051, 2.923, 11.02], [3.167, 1.871, 7.72], [7.318, 8.254, 6.387], [9.679, 2.412, 23.019], [8.324, 9.416, 24.48], [3.073, 5.912, 24.49], [8.324, 5.911, 24.481], [9.692, 5.911, 23.012], [7.022, 4.159, 24.118], [9.692, 9.413, 23.011], [9.6, 6.06, 20.908], [6.972, 2.184, 20.352], [9.237, 0.915, 18.768], [1.777, 7.661, 24.119], [7.029, 7.662, 24.111], [7.118, 9.435, 19.508], [8.265, 0.676, 22.529], [5.874, 2.414, 24.547], [2.086, 3.474, 17.323], [8.435, 7.693, 20.284], [3.016, 4.154, 22.538], [7.178, 6.18, 19.84], [1.769, 0.664, 24.126], [9.435, 2.339, 20.974], [4.144, 9.515, 20.829], [5.713, 4.17, 19.376], [9.721, 7.484, 18.645], [3.314, 0.786, 20.148], [0.622, 2.412, 24.549], [5.544, 4.159, 22.734], [7.598, 4.059, 20.382], [3.813, 4.033, 20.015], [4.44, 5.912, 23.017], [0.296, 4.159, 22.736], [5.884, 5.917, 24.539], [1.874, 7.134, 19.659], [1.404, 4.012, 19.74], [3.028, 7.664, 22.535], [5.543, 0.666, 22.735], [4.427, 2.413, 23.026], [3.899, 10.423, 18.26], [0.177, 2.258, 19.48], [4.244, 5.873, 20.89], [5.885, 9.41, 24.541], [9.127, 4.077, 19.018], [5.554, 7.664, 22.723], [0.579, 5.381, 17.486], [7.022, 0.665, 24.118], [5.9, 8.832, 16.233], [4.439, 9.414, 23.019], [5.7, 9.594, 18.07], [3.065, 2.415, 24.507], [3.624, 7.634, 20.301], [8.266, 4.153, 22.53], [0.455, 5.796, 19.464], [0.632, 5.915, 24.543], [2.644, 2.09, 16.011], [3.073, 9.415, 24.491], [4.266, 2.343, 20.954], [0.296, 0.666, 22.736], [3.014, 0.676, 22.54], [10.437, 7.988, 16.784], [0.422, 9.97, 16.607], [1.771, 4.159, 24.125], [8.316, 2.414, 24.498], [1.404, 0.806, 19.979], [0.306, 7.663, 22.726], [4.423, 6.561, 16.01], [8.279, 7.664, 22.525], [8.134, 0.592, 20.411], [9.234, 4.335, 16.939], [9.329, 9.426, 20.935], [0.632, 9.409, 24.542], [5.533, 7.252, 12.555], [7.832, 5.612, 16.936], [8.575, 8.875, 16.178], [2.522, 10.418, 16.425], [3.269, 9.927, 14.385], [0.762, 5.274, 14.429], [0.281, 2.569, 17.431], [2.891, 6.325, 16.793], [0.037, 6.748, 15.224], [8.619, 2.813, 10.984], [3.901, 3.309, 14.583], [2.309, 0.025, 11.77], [3.82, 1.744, 13.254], [9.157, 0.751, 16.584], [10.258, 3.989, 15.108], [3.153, 2.493, 18.711], [5.918, 5.788, 17.899], [4.357, 7.932, 14.153], [9.922, 2.866, 12.639], [8.059, 2.735, 16.421], [5.41, 3.3, 16.253], [6.591, 0.799, 17.049], [4.866, 7.756, 18.669]]}, "structure_after_r2SCAN": {"cell_angstrom": [10.5, 10.5, 30.0], "elements": "O Si O O O O Si O O O Si O O O Si O O Si O Si O Si O O O Si O Si Si O Si Si O O O O Si O O O O O Si O O O O O Si Si Si Si O O O O O O O O Si O O Si Si Si O O Si O Si O Hf O O O Hf Hf Hf O O O Hf Hf O O O Hf Hf O O Hf O O O O Hf O O Hf Hf Hf O O O O O O Hf O Hf O O O O O Hf O Hf Hf O Hf O Hf O O O O O O Hf O Hf O O O O O Hf Hf O O O O O Sm O Ti O Ti O O Sm O O Sm O O Sm Sm Sm O O O O", "tags": "101011110110010110111010100010111101110000100001001010100100000101101100222222211122122112121111122112221122211121212121212121212211221212111211111111111111111111111", "positions_angstrom": [[2.234, 4.875, 15.588], [9.276, 6.598, 9.168], [2.828, 8.05, 11.08], [2.996, 5.014, 5.451], [8.768, 1.151, 13.968], [8.307, 7.298, 12.781], [2.693, 4.447, 11.829], [1.983, 5.731, 11.186], [1.563, 6.036, 7.182], [8.859, 6.177, 10.635], [1.816, 7.148, 11.924], [9.256, 2.443, 7.736], [2.486, 1.594, 9.176], [6.922, 9.718, 14.027], [8.118, 1.306, 7.625], [0.272, 7.653, 11.896], [6.661, 7.124, 14.564], [5.619, 5.34, 8.722], [4.477, 9.859, 12.023], [3.31, 9.557, 10.853], [1.872, 4.028, 13.167], [3.418, 9.474, 7.705], [6.788, 5.032, 12.628], [8.483, 7.932, 8.65], [6.268, 1.735, 14.439], [4.455, 5.193, 6.154], [5.246, 6.572, 5.792], [1.819, 4.564, 6.519], [7.265, 0.75, 13.494], [4.248, 5.209, 7.812], [3.363, 0.32, 12.856], [1.563, 2.634, 9.994], [3.259, 5.084, 18.003], [2.821, 3.488, 10.587], [0.328, 7.123, 9.115], [5.464, 5.39, 10.296], [7.064, 8.584, 15.195], [4.266, 4.555, 12.404], [0.644, 3.569, 9.023], [4.739, 2.2, 7.868], [10.146, 8.079, 6.741], [4.772, 8.794, 7.13], [9.541, 6.614, 12.024], [6.522, 4.073, 8.203], [7.016, 1.912, 6.591], [3.622, 9.763, 9.308], [6.17, 6.789, 8.25], [7.088, 0.843, 11.881], [5.922, 2.996, 7.112], [5.887, 7.631, 6.877], [7.26, 1.944, 10.614], [8.675, 8.676, 7.224], [2.296, 6.919, 13.465], [8.685, 10.321, 7.273], [0.712, 2.085, 11.203], [0.257, 4.085, 6.416], [2.465, 3.141, 7.04], [10.084, 5.267, 12.731], [2.119, 8.528, 7.558], [7.323, 1.287, 9.039], [10.026, 3.853, 7.869], [3.101, 0.407, 6.972], [5.366, 3.873, 5.852], [5.69, 4.413, 11.547], [0.922, 7.451, 7.621], [6.385, 2.169, 16.067], [1.912, 7.927, 16.695], [9.201, 5.213, 8.269], [6.833, 6.663, 12.968], [5.963, 2.936, 10.972], [3.167, 1.871, 7.72], [7.318, 8.254, 6.387], [9.479, 2.372, 22.855], [8.124, 9.376, 24.316], [2.873, 5.872, 24.325], [8.123, 5.871, 24.317], [9.492, 5.871, 22.848], [6.822, 4.119, 23.954], [9.491, 9.373, 22.846], [9.402, 5.998, 20.758], [6.798, 2.139, 20.187], [9.048, 0.882, 18.637], [1.577, 7.622, 23.955], [6.828, 7.622, 23.946], [6.943, 9.367, 19.376], [8.065, 0.636, 22.365], [5.674, 2.374, 24.383], [1.908, 3.485, 17.197], [8.26, 7.647, 20.13], [2.815, 4.114, 22.374], [7.023, 6.136, 19.644], [1.569, 0.624, 23.962], [9.251, 2.326, 20.811], [3.951, 9.463, 20.677], [5.562, 4.116, 19.256], [9.555, 7.429, 18.515], [3.121, 0.749, 20.014], [0.421, 2.372, 24.385], [5.344, 4.12, 22.57], [7.451, 4.003, 20.228], [3.674, 3.989, 19.847], [4.239, 5.872, 22.853], [0.096, 4.12, 22.572], [5.684, 5.877, 24.375], [1.674, 7.057, 19.534], [1.215, 3.956, 19.526], [2.828, 7.624, 22.371], [5.343, 0.626, 22.57], [4.227, 2.373, 22.862], [3.763, 10.405, 18.177], [-0.012, 2.206, 19.305], [4.058, 5.83, 20.735], [5.685, 9.371, 24.376], [8.959, 4.04, 18.832], [5.354, 7.624, 22.559], [0.408, 5.362, 17.33], [6.822, 0.625, 23.954], [5.749, 8.762, 16.154], [4.239, 9.374, 22.854], [5.511, 9.519, 17.977], [2.865, 2.375, 24.343], [3.421, 7.578, 20.151], [8.066, 4.113, 22.366], [0.25, 5.735, 19.314], [0.432, 5.876, 24.379], [2.513, 2.162, 15.842], [2.873, 9.375, 24.327], [4.076, 2.299, 20.799], [0.095, 0.626, 22.571], [2.814, 0.636, 22.376], [10.298, 7.906, 16.659], [0.269, 9.861, 16.483], [1.57, 4.119, 23.961], [8.116, 2.374, 24.334], [1.22, 0.754, 19.774], [0.106, 7.623, 22.562], [4.294, 6.485, 15.8], [8.079, 7.624, 22.361], [7.948, 0.546, 20.258], [9.122, 4.296, 16.753], [9.146, 9.386, 20.776], [0.431, 9.369, 24.378], [5.547, 7.295, 12.311], [7.808, 5.644, 16.687], [8.425, 8.784, 16.035], [2.371, 10.469, 16.344], [3.141, 9.992, 14.268], [0.705, 5.304, 14.321], [0.135, 2.501, 17.262], [2.793, 6.326, 16.671], [-0.07, 6.766, 15.047], [8.526, 2.834, 10.951], [3.877, 3.399, 14.499], [2.246, 0.007, 11.677], [3.726, 1.816, 13.081], [8.988, 0.671, 16.401], [10.178, 3.978, 14.963], [2.991, 2.454, 18.544], [5.805, 5.685, 17.636], [4.277, 7.966, 13.938], [9.868, 2.851, 12.644], [7.906, 2.732, 16.3], [5.347, 3.375, 16.278], [6.393, 0.777, 16.946], [4.626, 7.705, 18.485]]}, "notes_on_the_results": {"known_limit": "Where our DFT code holds a lanthanide's 4f shell in the core, it uses pslibrary's PAW files with an added f projector. That projector was set by agreement with VASP, so a repeat in VASP isn't wholly independent. "}, "run_times": ["melt and quench of 2 cells with the learned potential PET-MAD, 64 runs (165 atoms): 2,816 to 5,030 s each on 4 vCPUs (AMD EPYC, Intel Xeon).", "r²SCAN relaxation in our DFT code, 128 runs (165 atoms): 167 to 1,316 s each on 16 vCPUs (AMD EPYC, Intel Xeon).", "HSE06 single point in our DFT code, 4 runs (165 atoms): 504 to 948 s each on 16 vCPUs (AMD EPYC, Intel Xeon)."]}